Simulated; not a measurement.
{"series": "the reactions of one O vacancy (at O120, a vacancy of O) in a stack of HfO₂ on Si(001), by the reagent", "what_changes": "the reagent", "about": "These values are gathered from the members' own records, and the series may have further members that aren't given here. A pair of members is compared in the methods that have both. The methods disagree on it if two put it in opposite orders, each by more than any stated margin, and it's otherwise too close to tell if one is within that margin. Signs are counted likewise. A percentage is null where the mean size is within the margin. Agreement between methods doesn't show that they're right.", "quantities": [{"quantity": "the barrier from the start, in eV", "methods_and_checks": [{"for": ["H that leaves"], "about": "Plane-wave PAW DFT, with waves that fade out about a cutoff of 510 eV and end at 561, the one k-point (¼, ¼, ¼) and 0.01 eV of Gaussian smearing. A learned potential proposed each route, and r²SCAN and HSE06 each relaxed its ends and its elastic band, unless a member's note says otherwise. The other hybrids are single points on HSE06's path, and the other functionals on r²SCAN's. Each member has its own lowest route, so the partner atoms can differ, as well as what the series changes. A route has a start and an end. Each is this route's own local minimum, with the reactants or the products side by side, and their lowest form can lie well under it. Against 10 measured activation energies of H₂'s reaction with dangling bonds and of the H's loss, with zero-point terms, HSE06 was 0.35 eV off on average (16% of their size). That missed our marks, but beat predicting no change between like cases. The others' mean misses were: HISS 0.36 eV (17%), r²SCAN 0.39 eV (18%). At the Si and Ge of a channel, its barriers counted from H₂ in the gas were on average 0.33 eV too low (21%), and its energies to free an H atom 0.48 eV too high (18%). Some of the measured barriers count from H₂ dissolved in the oxide, which could move that first error by 0.1 eV (6%) either way. Those are all in Si, SiGe, SiC or SiO₂, and no other material's, passivant's or step's energy was checked."}, {"for": ["H₂"], "about": "Plane-wave PAW DFT, with waves that fade out about a cutoff of 510 eV and end at 561, the one k-point (¼, ¼, ¼) and 0.01 eV of Gaussian smearing. A learned potential proposed each route, and r²SCAN and HSE06 each relaxed its ends and its elastic band, unless a member's note says otherwise. The other hybrids are single points on HSE06's path, and the other functionals on r²SCAN's. Each member has its own lowest route, so the partner atoms can differ, as well as what the series changes. A route has a start and an end. Each is this route's own local minimum, with the reactants or the products side by side, and their lowest form can lie well under it. A site alone was relaxed once from the clean stack's structure, with no search for lower forms. Against 10 measured activation energies of H₂'s reaction with dangling bonds and of the H's loss, with zero-point terms, HSE06 was 0.35 eV off on average (16% of their size). That missed our marks, but beat predicting no change between like cases. The others' mean misses were: HISS 0.36 eV (17%), r²SCAN 0.39 eV (18%). At the Si and Ge of a channel, its barriers counted from H₂ in the gas were on average 0.33 eV too low (21%), and its energies to free an H atom 0.48 eV too high (18%). Some of the measured barriers count from H₂ dissolved in the oxide, which could move that first error by 0.1 eV (6%) either way. Those are all in Si, SiGe, SiC or SiO₂, and no other material's, passivant's or step's energy was checked."}], "members": [{"member": "H that leaves", "note": "The step is H in the O vacancy → the vacancy + H on a nearby anion, in a cell of charge +1.", "HSE06": 1.52, "HISS": 1.7, "r²SCAN": 1.49}, {"member": "H₂", "note": "The step is the O vacancy + H₂ → 2 H on its cations. In HSE06 and r²SCAN the start's H₂ is stretched, so it is bound to the site and not free. In HSE06 and r²SCAN an atom over 5 Å away moves by over 0.4 Å between the ends, so the energies may include a change in the stack itself. The two paths differ in whether O202–Hf213 changes, so some of the functionals' spread may come from that.", "HSE06": 0.08, "HISS": 0.11, "r²SCAN": 0.06, "r²SCAN+rVV10": 0.06, "RPBE": 0.08}], "agreement": {"margin": 0.05, "all methods": {"on_each_member's_sign": {"agree": 2, "disagree": 0}, "on_each_pair's_order": {"agree": 1, "disagree": 0}}, "HISS against HSE06": {"on_each_member's_sign": {"agree": 2, "disagree": 0}, "on_each_pair's_order": {"agree": 1, "disagree": 0}, "mean_difference": 0.105, "mean_absolute_difference_as_percent_of_the_mean_size": 13.1, "mean_absolute_difference_in_changes_between_members_as_percent_of_their_mean_size": 10.4}, "r²SCAN against HSE06": {"on_each_member's_sign": {"agree": 2, "disagree": 0}, "on_each_pair's_order": {"agree": 1, "disagree": 0}, "mean_difference": -0.025, "mean_absolute_difference_as_percent_of_the_mean_size": 3.1, "mean_absolute_difference_in_changes_between_members_as_percent_of_their_mean_size": 0.7}}}, {"quantity": "the reverse barrier, in eV", "methods_and_checks": [{"for": ["H that leaves"], "about": "Plane-wave PAW DFT, with waves that fade out about a cutoff of 510 eV and end at 561, the one k-point (¼, ¼, ¼) and 0.01 eV of Gaussian smearing. A learned potential proposed each route, and r²SCAN and HSE06 each relaxed its ends and its elastic band, unless a member's note says otherwise. The other hybrids are single points on HSE06's path, and the other functionals on r²SCAN's. Each member has its own lowest route, so the partner atoms can differ, as well as what the series changes. A route has a start and an end. Each is this route's own local minimum, with the reactants or the products side by side, and their lowest form can lie well under it. Against 10 measured activation energies of H₂'s reaction with dangling bonds and of the H's loss, with zero-point terms, HSE06 was 0.35 eV off on average (16% of their size). That missed our marks, but beat predicting no change between like cases. The others' mean misses were: HISS 0.36 eV (17%), r²SCAN 0.39 eV (18%). At the Si and Ge of a channel, its barriers counted from H₂ in the gas were on average 0.33 eV too low (21%), and its energies to free an H atom 0.48 eV too high (18%). Some of the measured barriers count from H₂ dissolved in the oxide, which could move that first error by 0.1 eV (6%) either way. Those are all in Si, SiGe, SiC or SiO₂, and no other material's, passivant's or step's energy was checked."}, {"for": ["H₂"], "about": "Plane-wave PAW DFT, with waves that fade out about a cutoff of 510 eV and end at 561, the one k-point (¼, ¼, ¼) and 0.01 eV of Gaussian smearing. A learned potential proposed each route, and r²SCAN and HSE06 each relaxed its ends and its elastic band, unless a member's note says otherwise. The other hybrids are single points on HSE06's path, and the other functionals on r²SCAN's. Each member has its own lowest route, so the partner atoms can differ, as well as what the series changes. A route has a start and an end. Each is this route's own local minimum, with the reactants or the products side by side, and their lowest form can lie well under it. A site alone was relaxed once from the clean stack's structure, with no search for lower forms. Against 10 measured activation energies of H₂'s reaction with dangling bonds and of the H's loss, with zero-point terms, HSE06 was 0.35 eV off on average (16% of their size). That missed our marks, but beat predicting no change between like cases. The others' mean misses were: HISS 0.36 eV (17%), r²SCAN 0.39 eV (18%). At the Si and Ge of a channel, its barriers counted from H₂ in the gas were on average 0.33 eV too low (21%), and its energies to free an H atom 0.48 eV too high (18%). Some of the measured barriers count from H₂ dissolved in the oxide, which could move that first error by 0.1 eV (6%) either way. Those are all in Si, SiGe, SiC or SiO₂, and no other material's, passivant's or step's energy was checked."}], "members": [{"member": "H that leaves", "note": "The step is H in the O vacancy → the vacancy + H on a nearby anion, in a cell of charge +1.", "HSE06": 0.75, "HISS": 0.87, "r²SCAN": 0.64}, {"member": "H₂", "note": "The step is the O vacancy + H₂ → 2 H on its cations. In HSE06 and r²SCAN the start's H₂ is stretched, so it is bound to the site and not free. In HSE06 and r²SCAN an atom over 5 Å away moves by over 0.4 Å between the ends, so the energies may include a change in the stack itself. The two paths differ in whether O202–Hf213 changes, so some of the functionals' spread may come from that.", "HSE06": 1.35, "HISS": 1.51, "r²SCAN": 1.33, "r²SCAN+rVV10": 1.41, "RPBE": 1.07}], "agreement": {"margin": 0.05, "all methods": {"on_each_member's_sign": {"agree": 2, "disagree": 0}, "on_each_pair's_order": {"agree": 1, "disagree": 0}}, "HISS against HSE06": {"on_each_member's_sign": {"agree": 2, "disagree": 0}, "on_each_pair's_order": {"agree": 1, "disagree": 0}, "mean_difference": 0.14, "mean_absolute_difference_as_percent_of_the_mean_size": 13.3, "mean_absolute_difference_in_changes_between_members_as_percent_of_their_mean_size": 6.7}, "r²SCAN against HSE06": {"on_each_member's_sign": {"agree": 2, "disagree": 0}, "on_each_pair's_order": {"agree": 1, "disagree": 0}, "mean_difference": -0.065, "mean_absolute_difference_as_percent_of_the_mean_size": 6.2, "mean_absolute_difference_in_changes_between_members_as_percent_of_their_mean_size": 15.0}}}, {"quantity": "the reaction energy, in eV", "methods_and_checks": [{"for": ["H that leaves"], "about": "Plane-wave PAW DFT, with waves that fade out about a cutoff of 510 eV and end at 561, the one k-point (¼, ¼, ¼) and 0.01 eV of Gaussian smearing. A learned potential proposed each route, and r²SCAN and HSE06 each relaxed its ends and its elastic band, unless a member's note says otherwise. The other hybrids are single points on HSE06's path, and the other functionals on r²SCAN's. Each member has its own lowest route, so the partner atoms can differ, as well as what the series changes. A route has a start and an end. Each is this route's own local minimum, with the reactants or the products side by side, and their lowest form can lie well under it. Against 10 measured activation energies of H₂'s reaction with dangling bonds and of the H's loss, with zero-point terms, HSE06 was 0.35 eV off on average (16% of their size). That missed our marks, but beat predicting no change between like cases. The others' mean misses were: HISS 0.36 eV (17%), r²SCAN 0.39 eV (18%). At the Si and Ge of a channel, its barriers counted from H₂ in the gas were on average 0.33 eV too low (21%), and its energies to free an H atom 0.48 eV too high (18%). Some of the measured barriers count from H₂ dissolved in the oxide, which could move that first error by 0.1 eV (6%) either way. Those are all in Si, SiGe, SiC or SiO₂, and no other material's, passivant's or step's energy was checked."}, {"for": ["H₂"], "about": "Plane-wave PAW DFT, with waves that fade out about a cutoff of 510 eV and end at 561, the one k-point (¼, ¼, ¼) and 0.01 eV of Gaussian smearing. A learned potential proposed each route, and r²SCAN and HSE06 each relaxed its ends and its elastic band, unless a member's note says otherwise. The other hybrids are single points on HSE06's path, and the other functionals on r²SCAN's. Each member has its own lowest route, so the partner atoms can differ, as well as what the series changes. A route has a start and an end. Each is this route's own local minimum, with the reactants or the products side by side, and their lowest form can lie well under it. A site alone was relaxed once from the clean stack's structure, with no search for lower forms. Against 10 measured activation energies of H₂'s reaction with dangling bonds and of the H's loss, with zero-point terms, HSE06 was 0.35 eV off on average (16% of their size). That missed our marks, but beat predicting no change between like cases. The others' mean misses were: HISS 0.36 eV (17%), r²SCAN 0.39 eV (18%). At the Si and Ge of a channel, its barriers counted from H₂ in the gas were on average 0.33 eV too low (21%), and its energies to free an H atom 0.48 eV too high (18%). Some of the measured barriers count from H₂ dissolved in the oxide, which could move that first error by 0.1 eV (6%) either way. Those are all in Si, SiGe, SiC or SiO₂, and no other material's, passivant's or step's energy was checked."}], "members": [{"member": "H that leaves", "note": "The step is H in the O vacancy → the vacancy + H on a nearby anion, in a cell of charge +1."}, {"member": "H₂", "note": "The step is the O vacancy + H₂ → 2 H on its cations. In HSE06 and r²SCAN the start's H₂ is stretched, so it is bound to the site and not free. In HSE06 and r²SCAN an atom over 5 Å away moves by over 0.4 Å between the ends, so the energies may include a change in the stack itself. The two paths differ in whether O202–Hf213 changes, so some of the functionals' spread may come from that.", "HSE06": -1.27, "HISS": -1.4, "r²SCAN": -1.27, "r²SCAN+rVV10": -1.34, "RPBE": -0.99}]}]}